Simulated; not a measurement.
{"material": "amorphous SiO₂/largely crystalline HfO₂ with an oxide layer of 50% Ta and 50% W, at 3.6×10¹⁴ cations/cm²", "family": "thinner and thicker dipole layers between amorphous silica and largely crystalline hafnia", "design": {"dopant": "W", "codopant": "Ta", "share": 50, "cations": 4}, "added_cations_1e14_per_cm2": {"Ta": 1.81, "W": 1.81}, "method": "Learned potentials made this structure. NEP89 quenched the two films, and PET-MAD relaxed them, and then, with every mass set to 25 u, melted the middle of the stack at 5000 K, held it at 3200 K for 4.5 ps, cooled it to 1400 K in 9 ps and then to 100 K, and relaxed it. r²SCAN at 500 eV (PAW, Γ point, dipole correction) then relaxed it for up to 12 steps, towards 0.12 eV/Å. Atoms tagged 0 stayed where the potentials put them, and those tagged 2 moved as one body. The undoped stacks' and crystalline oxides' values were calculated beforehand in the DFT code, with the same PAW files. A threshold shift is the vacuum step of a blank, which is the same stack with a layer of HfO₂, less this stack's. The blank's layer has as many cations as this one. What HSE06 adds to the blank is taken from a blank with eight. No cell was tested for whether bonds still join the silica to the hafnia.", "check_against_measurements": "At this dose the method failed its check. With La, Al and Y, mean shifts from the blank were 0.165 V off, where predicting no shift gives 0.166, though the three came out in the measured order. From the stack with no layer, which wasn't the check's zero, they were 0.05 V off. The measured values were interpolated or scaled from other doses, and the other elements and quantities are unchecked at this one. Measured with Ta alone, in other stacks: about +0.1 V from a cap of unknown dose (Sato et al., VLSI Symposium 2008). No measured shift was compared for W.", "limits": "There is no silicon channel, gate metal or fixed charge, and the layer was put at the interface by hand. The potentials have no explicit long-range electrostatics. PET-MAD's energies favour large dipoles more than r²SCAN's do, so it probably exaggerates differences between layers. The slab's free faces can set its gap. The melt's height is fixed by an assumed volume for each oxide, which the added thickness mostly repeats.", "note": "This is one small glass. Its step scatters from glass to glass by 0.6 to 1.2 V, depending on the layer, so only the mean of many is a prediction. A state's shares are as the DFT code divides it among the atoms, and another division would give other shares.", "zero_of_the_shifts": "The blank only adds HfO₂ to HfO₂, which should shift nothing, yet its vacuum step lies 0.21 ± 0.05 V from that of the stack with no layer, for an unknown cause. So the zero of these shifts is unsure by about that much, and those from the blank were mostly more negative than the measured ones. This layer's mean shift is negative from the blank and positive from the stack with no layer, so the calculation doesn't show which way it moves a threshold.", "threshold_shift_of_all_cells_V": {"mean": -0.165, "standard_error": 0.078, "cells": 126, "mean_from_the_stack_with_no_layer": 0.047}, "r2SCAN": {"vacuum_step_hafnia_less_silica_eV": -2.318, "slab_gap_eV": 2.955, "highest_filled_state_shares": {"Si": 0.02, "O": 0.96, "Hf": 0.02, "W": 0.0, "Ta": 0.0}, "lowest_empty_state_shares": {"Si": 0.01, "O": 0.41, "Hf": 0.05, "W": 0.53, "Ta": 0.0}, "threshold_shift_V": 0.626, "largest_force_left_eV_per_angstrom": 0.101, "dopants": {"Ta": {"effective_coordination_number": 4.62, "oxygen_bond_angstrom": 1.92, "share_of_its_oxygens_on_Si": 0.0, "share_of_its_oxygens_on_Hf": 0.89}, "W": {"effective_coordination_number": 4.29, "oxygen_bond_angstrom": 1.821, "share_of_its_oxygens_on_Si": 0.11, "share_of_its_oxygens_on_Hf": 0.67}}, "Si_O_Si_bridges": 43, "oxygens_on_one_Si": 10, "O_O_bonds": 0}, "structure_from_the_learned_potentials": {"cell_angstrom": [10.5, 10.5, 29.0], "elements": "Si Si O O O Si O Si Si O O Si O O Si O O O O O O Si O O Si Si Si Si O O O Si O O O O Si O Si O O O O O Si O O O Si O O Si O Si O O Si O O O Si O Si O O O O O Si O Si O Hf O Hf O O O O O O O O O Hf Hf Hf Hf O O O O O O O Hf Hf Hf O O O O O Hf Hf O O O O Hf O Hf O O O Hf O Hf Hf O Hf O O Hf O O O O Hf Hf Hf O Hf O O O O O Hf O Hf O O O W O O O O Ta W O O O Ta O O O O", "tags": "110100111011100001001011010000100110001000000011011111000101111100111011111111111121212121222112112221222221222212122122121212212121112121111222111111111111111", "positions_angstrom": [[9.62, 4.885, 13.083], [5.732, 7.529, 9.792], [6.332, 1.3, 5.476], [2.714, 4.242, 13.018], [5.314, 8.679, 8.683], [4.929, 1.329, 6.33], [5.157, 1.24, 12.419], [8.216, 3.316, 10.735], [1.199, 10.218, 11.969], [9.841, 3.925, 7.203], [6.771, 2.904, 11.276], [9.187, 9.833, 13.367], [0.956, 3.021, 11.656], [1.359, 10.039, 5.722], [8.41, 9.022, 7.67], [3.289, 8.158, 5.903], [5.456, 6.79, 6.699], [8.934, 4.345, 11.744], [3.045, 9.826, 7.915], [9.927, 9.384, 7.241], [4.477, 6.64, 10.299], [8.284, 3.799, 7.664], [3.38, 2.524, 11.013], [0.101, 0.15, 13.11], [10.483, 0.13, 6.368], [10.341, 7.584, 12.251], [7.74, 1.018, 6.25], [6.879, 6.454, 7.394], [4.402, 2.863, 6.41], [0.426, 1.409, 7.238], [0.805, 0.537, 10.6], [3.821, 6.833, 6.682], [3.861, 0.31, 5.639], [5.942, 0.587, 16.161], [8.388, 10.302, 14.659], [8.003, 7.577, 7.065], [0.567, 2.962, 7.629], [3.082, 6.84, 8.16], [0.252, 2.064, 10.552], [7.867, 2.301, 7.237], [8.279, 9.181, 9.262], [9.19, 0.723, 5.496], [6.716, 6.516, 9.013], [3.444, 5.372, 6.055], [4.472, 10.071, 8.689], [1.948, 3.514, 7.055], [7.222, 2.174, 13.845], [4.225, 0.088, 10.198], [2.856, 9.693, 6.285], [8.458, 5.349, 14.086], [9.151, 1.989, 10.715], [3.442, 5.761, 9.391], [6.58, 8.195, 10.991], [5.932, 9.323, 18.847], [8.104, 3.951, 9.256], [0.556, 2.949, 9.247], [3.469, 4.04, 7.005], [3.897, 1.988, 17.598], [7.447, 10.14, 7.032], [3.802, 5.928, 15.214], [6.12, 2.532, 12.712], [2.705, 0.216, 12.314], [2.407, 3.753, 11.519], [0.909, 5.452, 17.841], [3.98, 4.497, 8.51], [5.157, 0.792, 7.863], [2.455, 5.03, 10.472], [8.346, 9.881, 11.944], [3.861, 1.028, 11.473], [7.414, 4.981, 6.969], [8.114, 8.733, 10.812], [9.233, 7.578, 11.056], [7.919, 1.352, 19.363], [7.84, 5.233, 17.874], [4.24, 6.332, 19.279], [2.281, 10.469, 16.601], [0.708, 7.989, 17.718], [9.394, 7.197, 19.659], [9.764, 4.714, 16.264], [0.009, 3.777, 13.997], [6.034, 5.448, 19.655], [9.395, 2.658, 19.922], [2.382, 9.588, 23.516], [4.481, 9.847, 18.197], [2.379, 2.904, 21.99], [2.424, 3.875, 18.158], [5.879, 8.153, 21.996], [7.413, 5.729, 15.721], [4.13, 6.75, 21.51], [7.489, 2.248, 17.64], [9.381, 9.584, 23.52], [7.629, 9.272, 21.703], [2.379, 1.528, 23.463], [7.299, 8.821, 18.217], [5.768, 2.674, 19.734], [4.132, 0.239, 23.087], [2.451, 9.145, 18.031], [7.627, 1.373, 15.553], [2.38, 6.778, 23.465], [0.63, 9.271, 21.7], [0.633, 6.751, 21.509], [9.529, 0.264, 18.986], [0.63, 4.021, 21.697], [5.88, 2.905, 21.99], [7.631, 0.237, 23.088], [2.378, 4.336, 23.517], [7.628, 6.752, 21.509], [5.884, 6.777, 17.393], [4.129, 1.5, 21.506], [7.63, 5.488, 23.089], [0.632, 1.5, 21.504], [9.38, 2.904, 21.99], [2.465, 5.345, 19.676], [5.881, 4.333, 23.519], [2.25, 0.185, 19.361], [4.13, 5.488, 23.091], [7.631, 1.5, 21.506], [7.465, 6.849, 19.031], [0.631, 5.487, 23.088], [9.38, 6.775, 23.463], [0.555, 1.447, 19.354], [4.13, 4.022, 21.702], [2.329, 7.998, 19.874], [9.38, 8.154, 21.994], [1.077, 8.582, 11.811], [4.133, 9.274, 21.699], [9.38, 1.524, 23.459], [0.737, 2.656, 17.725], [2.381, 8.154, 21.993], [4.188, 1.224, 19.419], [0.631, 0.239, 23.086], [6.167, 4.164, 16.043], [6.232, 3.971, 18.092], [0.998, 6.79, 15.154], [5.879, 9.582, 23.524], [0.169, 6.047, 12.617], [9.381, 4.334, 23.517], [2.482, 2.669, 19.806], [3.885, 4.025, 14.54], [8.894, 7.159, 16.342], [0.861, 6.688, 19.489], [5.881, 1.522, 23.457], [7.631, 4.022, 21.7], [5.877, 6.773, 23.465], [0.249, 3.317, 15.771], [4.23, 9.138, 15.503], [2.073, 3.721, 15.92], [3.794, 1.934, 14.841], [3.481, 7.411, 17.64], [4.048, 0.607, 16.062], [0.081, 6.637, 16.562], [5.34, 3.817, 13.268], [9.634, 8.275, 13.546], [9.7, 1.89, 15.769], [4.728, 7.367, 15.932], [5.614, 8.018, 19.824], [4.251, 4.638, 17.998], [6.261, 7.085, 14.881], [6.136, 0.193, 19.691]]}, "structure_after_r2SCAN": {"cell_angstrom": [10.5, 10.5, 29.0], "elements": "Si Si O O O Si O Si Si O O Si O O Si O O O O O O Si O O Si Si Si Si O O O Si O O O O Si O Si O O O O O Si O O O Si O O Si O Si O O Si O O O Si O Si O O O O O Si O Si O Hf O Hf O O O O O O O O O Hf Hf Hf Hf O O O O O O O Hf Hf Hf O O O O O Hf Hf O O O O Hf O Hf O O O Hf O Hf Hf O Hf O O Hf O O O O Hf Hf Hf O Hf O O O O O Hf O Hf O O O W O O O O Ta W O O O Ta O O O O", "tags": "110100111011100001001011010000100110001000000011011111000101111100111011111111111121212121222112112221222221222212122122121212212121112121111222111111111111111", "positions_angstrom": [[9.597, 5.013, 13.019], [5.733, 7.529, 9.793], [6.332, 1.3, 5.476], [2.696, 4.392, 12.957], [5.314, 8.679, 8.683], [4.929, 1.329, 6.33], [5.149, 1.338, 12.434], [8.219, 3.355, 10.737], [1.213, 10.291, 11.962], [9.841, 3.925, 7.203], [6.765, 2.975, 11.269], [9.181, 9.939, 13.329], [0.963, 3.053, 11.668], [1.359, 10.039, 5.722], [8.41, 9.022, 7.67], [3.289, 8.158, 5.903], [5.456, 6.79, 6.699], [8.931, 4.435, 11.696], [3.045, 9.826, 7.915], [9.927, 9.384, 7.241], [4.481, 6.63, 10.297], [8.284, 3.799, 7.664], [3.385, 2.586, 11.007], [0.1, 0.244, 13.078], [10.483, 0.13, 6.368], [10.347, 7.68, 12.246], [7.74, 1.018, 6.25], [6.879, 6.454, 7.394], [4.402, 2.863, 6.41], [0.426, 1.409, 7.238], [0.821, 0.58, 10.584], [3.821, 6.833, 6.682], [3.861, 0.31, 5.639], [5.927, 0.827, 16.124], [8.402, 10.452, 14.622], [8.003, 7.577, 7.065], [0.567, 2.962, 7.629], [3.082, 6.84, 8.16], [0.252, 2.1, 10.565], [7.867, 2.301, 7.237], [8.279, 9.181, 9.262], [9.19, 0.723, 5.496], [6.716, 6.516, 9.013], [3.444, 5.372, 6.055], [4.472, 10.071, 8.689], [1.948, 3.514, 7.055], [7.2, 2.346, 13.845], [4.238, 0.128, 10.199], [2.856, 9.693, 6.285], [8.436, 5.528, 13.999], [9.156, 2.032, 10.774], [3.442, 5.768, 9.376], [6.57, 8.205, 10.996], [5.901, 9.663, 18.752], [8.104, 3.951, 9.256], [0.556, 2.949, 9.247], [3.469, 4.04, 7.005], [3.898, 2.304, 17.517], [7.447, 10.14, 7.032], [3.764, 6.221, 15.116], [6.086, 2.656, 12.698], [2.718, 0.286, 12.315], [2.394, 3.809, 11.488], [0.851, 5.753, 17.772], [3.98, 4.497, 8.51], [5.157, 0.792, 7.863], [2.407, 5.062, 10.419], [8.321, 9.943, 11.922], [3.873, 1.088, 11.462], [7.414, 4.981, 6.969], [8.092, 8.768, 10.813], [9.227, 7.634, 11.072], [7.881, 1.684, 19.281], [7.807, 5.542, 17.76], [4.203, 6.662, 19.196], [2.259, 10.795, 16.512], [0.693, 8.289, 17.605], [9.358, 7.517, 19.548], [9.758, 4.987, 16.166], [-0.036, 3.911, 13.946], [6.009, 5.795, 19.544], [9.358, 2.996, 19.825], [2.349, 9.936, 23.421], [4.441, 10.177, 18.123], [2.347, 3.252, 21.896], [2.39, 4.217, 18.085], [5.846, 8.501, 21.901], [7.389, 6.022, 15.596], [4.097, 7.098, 21.415], [7.436, 2.547, 17.552], [9.348, 9.932, 23.426], [7.596, 9.62, 21.608], [2.346, 1.876, 23.368], [7.278, 9.179, 18.13], [5.747, 3.012, 19.656], [4.099, 0.587, 22.993], [2.425, 9.452, 17.928], [7.653, 1.524, 15.514], [2.347, 7.126, 23.371], [0.597, 9.62, 21.605], [0.6, 7.099, 21.414], [9.49, 0.591, 18.926], [0.597, 4.37, 21.603], [5.847, 3.253, 21.896], [7.598, 0.586, 22.994], [2.345, 4.685, 23.422], [7.596, 7.1, 21.415], [5.887, 7.128, 17.27], [4.096, 1.849, 21.412], [7.598, 5.836, 22.994], [0.6, 1.848, 21.41], [9.347, 3.252, 21.895], [2.426, 5.68, 19.601], [5.848, 4.681, 23.425], [2.21, 0.505, 19.254], [4.097, 5.836, 22.996], [7.598, 1.848, 21.411], [7.432, 7.18, 18.893], [0.598, 5.836, 22.993], [9.348, 7.123, 23.368], [0.523, 1.762, 19.277], [4.098, 4.37, 21.607], [2.294, 8.33, 19.778], [9.347, 8.502, 21.9], [1.092, 8.66, 11.811], [4.1, 9.622, 21.604], [9.347, 1.872, 23.364], [0.729, 2.966, 17.662], [2.348, 8.502, 21.898], [4.153, 1.545, 19.334], [0.598, 0.587, 22.992], [6.086, 4.517, 15.956], [6.197, 4.295, 17.988], [0.994, 7.071, 15.072], [5.847, 9.93, 23.43], [0.186, 6.146, 12.601], [9.348, 4.683, 23.423], [2.453, 3.0, 19.723], [3.88, 4.297, 14.465], [8.867, 7.45, 16.229], [0.823, 7.02, 19.395], [5.848, 1.87, 23.363], [7.598, 4.37, 21.606], [5.844, 7.121, 23.37], [0.233, 3.56, 15.726], [4.188, 9.43, 15.423], [2.05, 4.022, 15.854], [3.774, 2.218, 14.775], [3.473, 7.728, 17.552], [4.033, 0.903, 15.994], [0.053, 6.922, 16.465], [5.322, 3.972, 13.207], [9.632, 8.385, 13.53], [9.67, 2.135, 15.789], [4.708, 7.656, 15.806], [5.579, 8.36, 19.723], [4.216, 4.972, 17.925], [6.234, 7.361, 14.741], [6.096, 0.521, 19.616]]}, "run_times": ["melt and quench of 2 cells with the learned potential PET-MAD, 64 runs (159 atoms): 2,509 to 5,052 s each on 4 vCPUs (AMD EPYC, Intel Xeon).", "r²SCAN relaxation, 128 runs (159 atoms): 104 to 680 s each on 16 vCPUs (AMD EPYC, Intel Xeon).", "HSE06 single point, 4 runs (159 atoms): 399 to 726 s each on 16 vCPUs (AMD EPYC)."]}